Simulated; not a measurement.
{"property": "core-level binding energies and their shifts (XPS)", "surface": "Ru(0001), with a full layer of H in fcc hollows", "species": "SiH2 (silylene), adsorbed whole. Its Si is bonded to 1 H and 3 Ru of the surface. Within the slab 2 Ru–H bonds opened.", "structure_from": "r²SCAN+rVV10 in our DFT code relaxed it, after a search with a learned potential. It's the lowest structure found in which the adsorbate stays whole, and its reactions, which may lead lower, weren't searched for. In that functional it lies at -3.37 eV from the clean slab and the free adsorbate.", "series": ["Core levels after adsorption of SiHx on Ru(0001), with a full layer of H in fcc hollows, changing the number of H", "Core levels after adsorption of SiH2 on Ru(0001), changing how the surface is ended"], "slab": "The slab was cut from the bulk crystal, with 4 atomic layers. The lowest 2 are held at the bulk's places. Here its cell has 64 Ru, 18 H and Si in all, on 1.01 nm², which makes 0.99 of the added species per nm².", "definition": "A binding energy is the energy that takes one electron out of that atom's core shell, with the other electrons relaxed and the nuclei held, as in the main line of an X-ray photoelectron spectrum (XPS). It counts from the Fermi level. For a shift from a gas, the clean face's work function is added. A shift is this line less the other, so that a positive one is a higher binding energy. Its initial-state part is the change in the depth of the shell's Kohn–Sham level without a hole, and its final-state part is the rest, which is negative where the hole is better screened. Satellites, multiplets and vibrations are left out.", "method": "Plane-wave PAW DFT in VASP 6.6.1, in r²SCAN, RPBE and PBEsol, all on that one structure, with a cutoff of 450 eV, real-space projectors, Gaussian smearing of 0.15 eV, a shifted 3×3 mesh, and the Coulomb kernel cut off across the vacuum. The PAW files are Ru, H and Si_GW. Each energy is the difference of two self-consistent total energies, with and without the hole (ΔSCF). The hole is spherical and has no spin, and the rest of the core is frozen. The runs have no spin. The electron goes to the Fermi level. Our own classical correction, for a charge and its mirror image with the calculated dipole, takes out the repulsion of the hole's periodic images. Charges are Bader's, from critic2, and count the hole's own. They're only a rough guide to a shift, since a hole makes its atom's basin swell, and the border between two atoms of one element moves easily. So a species' gain of Bader electrons overstates what the hole draws from the slab, most of all where its atom is bonded to the surface. A bond here is a distance within about 0.4 Å of the sum of two covalent radii.", "scale": "The calculation gives only differences, so each functional is made to match one measured line of each element, which no shift depends on: Si 2p3/2 at 107.1 eV in SiH4 gas (our estimate from the 107.3 eV that Ozaki et al., 2016 give for Si 2p, which we take for the doublet's centre); Ru 3d5/2 at 280 eV from the Fermi level in ruthenium (as given by the X-Ray Data Booklet).", "known_errors": "Our lab check was on faces of metals, clean and with atoms or small molecules. r²SCAN missed 19 measured shifts of the substrate's own top atoms by 0.07 eV on average, or 20% of their mean size (RPBE by 0.06 eV and PBEsol by 0.06 eV), and by 0.1 at most, and had the right sign in 15 of the 15 of 0.2 eV or more. It missed 34 binding energies by 0.20 eV on average, or 0.05% (RPBE by 0.26 eV and PBEsol by 0.27 eV), and by 0.7 at most. In a change of those from one species or surface to another it missed by 0.29 eV, or 23% of the changes' mean size. That met our own marks. It had no case like this one, with such a species on this sort of substrate, so these values' errors may be larger. On the molecules by which we chose the PAW files, r²SCAN's shifts differed on average from those of all-electron PySCF, whose whole core relaxes, by 0.18 eV for Si (7%; 6 molecules; 0.11 eV in the final-state part alone) and 0.34 eV for Ru (5%; 3 molecules; 0.07 eV in the final-state part alone). In tests on Al, Cu or Ru, a line moved by 0.02 eV on average and 0.07 at most with the holes twice as far apart, at the same coverage (6 holes, in PBEsol); by 0.01 eV on average and 0.02 at most with a finer k-mesh (6 holes, in PBEsol); by 0.04 eV on average and 0.14 at most with a cutoff of 600 eV and exact projectors (6 holes, in r²SCAN). At the top of a tall species the holes' distance moved one by 0.11 eV. No thicker slab of a metal was tested. No shift of a surface species from a free molecule was checked against measurements, and such a one also has the error of the face's vacuum level. The lines are for this coverage, and include the field of the species in the other cells. In three PBEsol tests outside metals, a quarter of the coverage moved a line by 0.14 to 0.37 eV, or 14 to 27% of the species' change to the vacuum level. A line also depends on its structure: bonds 0.02 Å shorter moved one molecule's Hf 4f by 0.22 eV.", "substrate": {"about": "Its own lines are of a hole in a supercell of 96 atoms of the bulk crystal, at the slab's calculated lattice. The scales' crystals have lattices of their own, so even a pure metal's line can differ a little from the one that sets its scale.", "binding_energy_eV": {"Ru 3d5/2": {"r²SCAN": 279.99, "RPBE": 280.0, "PBEsol": 279.99}}, "clean_face's_work_function_eV": {"r²SCAN": 5.0, "RPBE": 4.84, "PBEsol": 5.03}, "work_function_with_the_species_in_r²SCAN_eV": 4.83}, "lines": [{"line": "Si 2p3/2", "atom": "Si1", "which_is": "Si in SiH2, bonded to 3 H, and to 3 Ru of the surface", "atoms_like_it_with_itself": 1, "bond_lengths_ang": {"H": [1.49, 1.49, 1.66], "surface Ru": [2.36, 2.52, 2.84]}, "height_over_the_clean_face's_outermost_heavy_atom_ang": 2.1, "binding_energy_eV": {"r²SCAN": 99.57, "RPBE": 99.62, "PBEsol": 99.65}, "shifts": [{"from": "free SiH2's Si bonded to 2 H", "eV": {"r²SCAN": -3.71, "RPBE": -3.83, "PBEsol": -3.74}, "initial-state_part_in_r²SCAN_eV": 0.24, "final-state_part_in_r²SCAN_eV": -3.95}], "in_r²SCAN": {"bader_charge_without_and_with_the_hole_e": [1.98, 0.92], "species'_gain_of_bader_electrons_with_the_hole": 1.15, "correction_for_the_hole's_images_already_included_eV": -0.01}}, {"line": "Ru 3d5/2", "atom": "Ru2", "which_is": "surface Ru bonded to 3 H and 9 Ru, and to Si of the species", "atoms_like_it_with_itself": 1, "bond_lengths_ang": {"H": [1.72, 1.84, 1.85], "Ru": "2.69 to 2.75", "species Si": [2.52]}, "height_over_the_clean_face's_outermost_heavy_atom_ang": 0.2, "binding_energy_eV": {"r²SCAN": 280.03, "RPBE": 280.02, "PBEsol": 279.99}, "shifts": [{"from": "the substrate's own line", "eV": {"r²SCAN": 0.04, "RPBE": 0.03, "PBEsol": -0.01}, "initial-state_part_in_r²SCAN_eV": -0.02, "final-state_part_in_r²SCAN_eV": 0.06}], "in_r²SCAN": {"bader_charge_without_and_with_the_hole_e": [0.11, -0.19], "correction_for_the_hole's_images_already_included_eV": 0.0}}, {"line": "Ru 3d5/2", "atom": "Ru3", "which_is": "surface Ru bonded to 2 H and 9 Ru, and to Si of the species", "atoms_like_it_with_itself": 2, "bond_lengths_ang": {"H": [1.8, 1.81], "Ru": "2.65 to 2.74", "species Si": [2.36]}, "height_over_the_clean_face's_outermost_heavy_atom_ang": 0.0, "binding_energy_eV": {"r²SCAN": 279.8, "RPBE": 279.81, "PBEsol": 279.77}, "shifts": [{"from": "the substrate's own line", "eV": {"r²SCAN": -0.2, "RPBE": -0.19, "PBEsol": -0.23}, "initial-state_part_in_r²SCAN_eV": -0.25, "final-state_part_in_r²SCAN_eV": 0.05}], "in_r²SCAN": {"bader_charge_without_and_with_the_hole_e": [-0.17, -0.46], "range_of_the_like_atoms'_initial-state_shifts_from_this_one_eV": [0.0, 0.06], "correction_for_the_hole's_images_already_included_eV": 0.0}}], "agreement_of_the_functionals": {"shifts_whose_sign_they_agree_on": 2, "shifts_whose_sign_they_disagree_on": 0, "other_shifts_within_0.1_eV_of_zero_in_one_or_more": 1, "their_mean_span": "0.07 eV, or 5% of the shifts' mean size"}, "clean_face's_top_atoms'_binding_energies_in_r²SCAN_eV": ["Ru bonded to 3 H and 9 Ru, 0.0 Å deep: 279.77", "Ru bonded to 12 Ru, 2.1 Å deep: 280.10"], "structure": {"about": "In Å, with z along the outward normal. The atoms with lines are numbered, and the rest of the species and the slab's nearest atoms follow.", "cell_ang": [[10.788, 0.0, 0.0], [-5.394, 9.343, 0.0], [0.0, 0.0, 20.0]], "atoms": ["Si1 0.00 0.00 0.00", "Ru2 1.15 1.15 -1.92", "Ru3 -0.20 -1.18 -2.03", "H 1.08 1.25 -0.21", "H 0.79 -0.67 1.08", "H -1.11 0.71 0.70", "H 1.18 2.80 -1.08", "H -1.48 -1.97 -1.04", "H 1.12 -1.99 -1.09", "H 2.60 0.36 -1.09", "H -2.93 0.36 -1.07", "Ru -1.52 -0.41 -4.20", "Ru 1.17 -0.41 -4.18", "Ru -1.54 1.15 -2.10", "Ru -0.18 -2.76 -4.21", "Ru -2.89 -1.20 -2.10", "H -1.53 2.73 -1.06", "Ru -0.19 3.50 -2.10", "Ru -1.54 -3.54 -2.09", "Ru -0.18 1.92 -4.18", "Ru 2.54 -1.21 -2.09", "Ru 2.53 3.51 -2.09", "Ru 1.17 -3.54 -2.10", "Ru 2.51 1.92 -4.18", "Ru 3.89 1.15 -2.10", "H 3.86 2.70 -1.05", "H -0.17 -4.31 -1.06"]}, "run_times": ["the ground state of a slab in VASP, in PBEsol and then RPBE and then r²SCAN (83 atoms): 1,399 s on 16 vCPUs (Intel Xeon).", "a core hole of a slab in VASP, in PBEsol and then RPBE and then r²SCAN, 3 runs (83 atoms): 1,357 to 2,093 s each on 16 vCPUs (AMD EPYC)."]}